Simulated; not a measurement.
{"formula": "Y3C4", "space_group": "P4/mnc", "property": "relaxed structure and formation energy", "method": {"name": "r²SCAN", "program": "dft", "known_error": "On alloys and other crystals with few anions or none in our tests, it missed measured formation enthalpies by 0.05 eV per atom and volumes by 1.5% on average. Its competing phases and elements may have used one too. Put on one zero, their energies agreed within 0.13 meV per atom in nine of ten, but about one magnetic run in fifty ended in another state."}, "notes": ["A learned potential took the relaxation's first steps, and DFT finished it. No distortion of lower symmetry was looked for, except any that an order of spins or orbitals brings, so the crystal may be unstable against one.", "The hull is built from a list of measured and predicted phases of these elements, in the same method. Most of those were relaxed by a learned potential and then loosely by DFT, which in a few left the potential's cell as it was.", "In our tests the cohesive energies of 22 transition metals missed by 0.4 eV per atom on average, and a compound carries its elements' errors in proportion.", "The states at the Fermi level are averaged over about 0.1 eV.", "A label such as Y1 counts that element's sites, in the structure's order.", "The formation energy is relative to hcp Y (ferromagnetic in r²SCAN, unlike the real metal; the moments lower that metal by about 40 meV per Y atom) and graphite.", "Our list of phases has no other structure of this formula, so none was compared."], "values": {"formation_energy_eV_per_atom": -0.475, "energy_above_hull_meV_per_atom": 0, "cohesive_energy_eV_per_atom": 6.59, "band_gap_eV": 0.0, "states_at_fermi_level_per_eV_per_atom": 0.2, "unenhanced_sommerfeld_coefficient_mJ_per_K2_per_mol_of_atoms": 0.48, "density_g_per_cm3": 4.96, "volume_Å3_per_atom": 15.06, "magnetic_order": "none", "dimensions_of_bonding": 3, "is_polar": false, "nearest_neighbours_Å": {"C–C": 1.3, "Y–C": 2.35}, "neighbours": {"Y1": "6 C (2 at 2.52 and 4 at 2.62 Å) and 12 Y (8 at 3.41 and 4 at 3.67 Å) [YC₆ octahedron]", "Y2": "6 C (1 at 2.35, 1 at 2.49 and 4 at 2.62 Å) and 8 Y (4 at 3.63 and 4 at 3.73 Å) [YC₆ octahedron, uneven bonds, angles 85 to 95°; 4 more C at 3.25 Å]", "Y3": "7 C at 2.49 to 2.78 Å and 10 Y at 3.48 to 3.67 Å", "Y4": "7 C at 2.35 to 2.85 Å and 10 Y at 3.41 to 3.80 Å [2 more C at 3.30 to 3.39 Å]", "C1 and C4": "6 Y at 2.35 to 2.63 Å", "C2 and C5": "1 C at 1.30 to 1.34 Å and 5 Y at 2.35 to 2.78 Å", "C3": "2 C at 1.34 Å (176° apart) and 4 Y (2 at 2.66 and 2 at 2.85 Å)"}, "lowest_mixture_of_other_formulas": [{"formula": "Y4C5", "space_group": "Pbam", "share_of_atoms": 0.804, "formation_energy_eV_per_atom": -0.471, "structure_is_from": "the Materials Project"}, {"formula": "Y4C7", "space_group": "P2_1/c", "share_of_atoms": 0.196, "formation_energy_eV_per_atom": -0.451, "structure_is_from": "the Materials Project"}], "energy_above_that_mixture_meV_per_atom": -8}, "structure": {"cell": {"a": 8.118, "c": 16.002}, "sites": [["Y", "2a", 0, 0, 0], ["Y", "4e", 0, 0, 0.3127], ["Y", "8h", 0.202, 0.4044, 0], ["Y", "16i", 0.0998, 0.7117, 0.1466], ["C", "4e", 0, 0, 0.1573], ["C", "4e", 0, 0, 0.4595], ["C", "8g", 0.3503, 0.8503, 0.25], ["C", "8h", 0.1058, 0.6954, 0], ["C", "16i", 0.0982, 0.3064, 0.3264]], "relaxed_in": "r²SCAN", "before_relaxation": {"source": "a calculated one from the Materials Project", "space_group": "P4/mnc", "cell": {"a": 8.104, "c": 15.98}, "sites": [["Y", "2a", 0, 0, 0], ["Y", "4e", 0, 0, 0.3126], ["Y", "8h", 0.2019, 0.4042, 0], ["Y", "16i", 0.1, 0.7116, 0.1467], ["C", "4e", 0, 0, 0.1576], ["C", "4e", 0, 0, 0.4595], ["C", "8g", 0.3504, 0.8504, 0.25], ["C", "8h", 0.1063, 0.6954, 0], ["C", "16i", 0.0979, 0.3063, 0.3263]]}}, "notes_on_the_results": {"notes": ["Through its 6 to 7 C, each Y shares faces with 0 to 2 Y, edges with 6 to 12 Y, and corners with 3 to 10 Y.", "The relaxed crystal is itself among the listed phases, one from the Materials Project, and the Materials Project or the COD lists a sample in its space group.", "No lower state came from starting with parallel spins."]}, "run_times": {"relaxation_and_ground_state": ["The learned potential PET-MAD, first guess at the structure, which DFT may not use (70 atoms): 15 s on 4 vCPUs (Intel Xeon).", "r²SCAN single point, 5 runs (70 atoms): from 16 s (36 k-points, light settings) to 39 s (100 k-points) on 16 vCPUs (AMD EPYC), summing to 2.4 min.", "r²SCAN relaxation (70 atoms, 75 k-points, 6 steps): 42 s on 16 vCPUs (AMD EPYC).", "r²SCAN single point with band energies (70 atoms, 75 k-points, bands at 43 k-points): 51 s on 16 vCPUs (AMD EPYC).", "Together these used 64 vCPU-minutes."]}}